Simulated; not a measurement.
{"formula": "Pb3Bi2Po2S4", "space_group": "R-3m", "property": "Bader charges", "method": {"name": "r²SCAN+rVV10, with Bader's analysis of the density", "program": "our DFT code", "known_error": "In our tests on over 100 crystals, our DFT code's and VASP's mean charges of an element differed by 0.01 e in the median, and by about 0.3 e at most, in perchlorates, where our DFT code's match a calculation with all the electrons."}, "notes": ["A Bader charge is not an oxidation state: in a salt it's usually smaller, and in an alloy it also counts how the atoms share the space.", "Our own script averages the atoms' charges, and gives any maximum of the density on a bond between two like atoms of a non-metal or metalloid to those atoms.", "The values leave out spin–orbit coupling.", "The remaining notes are on the crystal's structure and ground state.", "Nearly all the compounds of Po from which the hull is built are copies of like elements' compounds, so a missing competing phase is likelier than usual.", "Without spin–orbit coupling, the gap in r²SCAN+rVV10 of a compound of Pb, Bi or Po can be far wider than the real one, as it is in PbTe and Bi₂Te₃.", "With spin–orbit coupling a gap in r²SCAN+rVV10 is usually too narrow, so it needn't be nearer the real one than the gap without."], "values": {"mean_charges_e": {"Pb": 1.05, "Bi": 0.83, "Po": -0.33, "S": -1.04}, "mean_basin_volumes_Å3": {"Pb": 24.6, "Bi": 26.2, "Po": 41.7, "S": 28.0}}, "structure": {"cell": {"a": 4.261, "c": 61.396}, "sites": [["Pb", "3a", 0, 0, 0], ["Pb", "6c", 0, 0, 0.2783], ["Bi", "6c", 0, 0, 0.4438], ["Po", "6c", 0, 0, 0.1922], ["S", "6c", 0, 0, 0.0823], ["S", "6c", 0, 0, 0.3608]], "relaxed_in": "r²SCAN+rVV10", "starting_structure": "a calculated one, made by putting other elements into a structure from the Materials Project or the Crystallography Open Database, with its cell estimated from like compounds, by learned potentials and a fit to DFT's volumes"}, "ground_state": {"method": "r²SCAN+rVV10", "program": "our DFT code", "energy_above_hull_meV_per_atom": 2, "magnetic_order": "none"}, "run_times": {"this_property": ["Our DFT code, r²SCAN+rVV10 single point with Bader charges (11 atoms, 169 k-points): 31 s on 4 vCPUs (AMD EPYC)."]}}